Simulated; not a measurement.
{"formula": "Cs3InI4", "space_group": "Cmmm", "property": "electric field gradients and quadrupole couplings", "method": {"name": "r²SCAN+rVV10", "program": "dft", "known_error": "In our tests on 74 crystals, 83 quadrupole couplings of various elements lay typically 10% from the measured ones, and within 25% four times in five, though small ones can be far off."}, "notes": ["The gradients are for atoms at rest. Vzz is the tensor's principal value of largest size. A coupling is the size of eQVzz/h, for the isotope's tabulated quadrupole moment Q (Stone, IAEA, INDC(NDS)-0833, 2021). A site's number counts its element's sites in the structure's order.", "Spin–orbit coupling is left out, which can move the gradients at and beside In and I. In our tests it moved some heavy elements' by next to nothing, and Bi's in Bi₂Se₃ by over half.", "The remaining notes are on the crystal's structure and ground state.", "The gap of a halide in r²SCAN+rVV10 is typically 25 to 35% too narrow, by our tests."], "caution": "Some of these results are doubtful; see the notes after them.", "structure": {"cell": {"a": 10.584, "b": 14.964, "c": 5.3}, "sites": [["Cs", "2a", 0, 0, 0], ["Cs", "4f", 0.25, 0.25, 0.5], ["In", "2b", 0.5, 0, 0], ["I", "4h", 0.2697, 0, 0.5], ["I", "4i", 0, 0.2615, 0]], "relaxed_in": "r²SCAN+rVV10", "starting_structure": "a calculated one from the Alexandria database"}, "values": {"sites": {"Cs1": {"Vzz_1e21_V_per_m2": -1.51, "asymmetry": 0.64, "isotope": "133Cs", "quadrupole_coupling_size_MHz": 0.125, "highest_NQR_line_MHz": 0.026}, "Cs2": {"Vzz_1e21_V_per_m2": 2.39, "asymmetry": 0.95, "isotope": "133Cs", "quadrupole_coupling_size_MHz": 0.198, "highest_NQR_line_MHz": 0.038}, "In": {"Vzz_1e21_V_per_m2": 0.76, "asymmetry": 0.47, "isotope": "115In", "quadrupole_coupling_size_MHz": 14.3, "highest_NQR_line_MHz": 2.34}, "I1": {"Vzz_1e21_V_per_m2": -8.08, "asymmetry": 0.11, "Vzz_axis": "along b (towards a neighbouring Cs)", "isotope": "127I", "quadrupole_coupling_size_MHz": 134, "highest_NQR_line_MHz": 40.2}, "I2": {"Vzz_1e21_V_per_m2": 8.38, "asymmetry": 0.03, "Vzz_axis": "along b (along its bonds to Cs and In)", "isotope": "127I", "quadrupole_coupling_size_MHz": 139, "highest_NQR_line_MHz": 41.8}}}, "ground_state": {"method": "r²SCAN+rVV10", "program": "dft", "energy_above_hull_meV_per_atom": 66, "magnetic_order": "none"}, "notes_on_the_results": {"notes": ["By Löwdin's projections, I1's p orbital along the axis of Vzz holds 1.81 electrons, and the two across it 1.77 each on average; I2's p orbital along the axis of Vzz holds 1.76 electrons, and the two across it 1.80 each on average. These counts move charge from anions to cations, so they compare only between sites with like neighbours, and to about 0.03 electron. In our tests an imbalance of under 0.2 electron followed the gradient poorly.", "Where the asymmetry is near 1, Vzz's sign and axis say little."]}, "run_times": {"this_property": ["r²SCAN+rVV10 single point with electric field gradients (8 atoms, 96 k-points): 39 s on 4 vCPUs (Intel Xeon).", "r²SCAN+rVV10 single point (8 atoms, 96 k-points): 38 s on 4 vCPUs (Intel Xeon).", "Together these used 5.1 vCPU-minutes."]}}